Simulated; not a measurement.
{"formula": "CaGe2VO7", "space_group": "C2", "property": "surface energy and band edges", "of": {"face": "(1 3 0)", "terminations": ["O, with O at 0.19 Å and O at 0.43 Å beneath it as cut", "O, with 2 O at 0.19 Å beneath it as cut"]}, "method": {"name": "r²SCAN+U (U = 1 eV on V) on a slab", "program": "dft"}, "notes": ["The slab's two sides differ, so its energy and stress are their means, and any pair of numbers is in the order of the terminations.", "With a U, the d or f electrons at a face may have several states, and no other was sought.", "The slab is bare and stoichiometric. A learned potential (PET-OMat) chose its cut.", "The remaining notes are on the crystal's structure and ground state.", "r²SCAN+U can choose the wrong magnetic order, or give one to a crystal that really has none.", "A U can give moments to a compound with one d electron that really has none, as it does the metal SrVO₃, and VO₂, whose ions really pair."], "caution": "Some of these results are doubtful; see the notes after them.", "values": {"mean_surface_energy_J_per_m2": null, "ionisation_energy_eV": null, "electron_affinity_eV": null}, "structure": {"cell": {"a": 6.785, "b": 8.43, "c": 4.732, "beta": 99.27}, "sites": [["Ca", "2a", 0, 0, 0], ["Ge", "4c", 0.2238, 0.274, 0.4265], ["V", "2a", 0, 0.5997, 0], ["O", "2b", 0, 0.1833, 0.5], ["O", "4c", 0.1105, 0.7839, 0.257], ["O", "4c", 0.177, 0.4488, 0.2334], ["O", "4c", 0.2104, 0.6221, 0.7995]], "relaxed_in": "r²SCAN+U (U = 1 eV on V)", "starting_structure": "a calculated one from the Alexandria database", "slab": {"atoms": 66, "thickness_A": 15.5, "surface_cell": {"a": 4.73, "b": 11.02, "gamma": 81.4}}}, "ground_state": {"method": "r²SCAN+U", "program": "dft", "energy_above_hull_meV_per_atom": 63, "magnetic_order": "ferromagnetic"}, "notes_on_the_results": {"notes": ["As cut, the slab has an electric field inside, from a polar cut or from charge that passes between its sides, and it wasn't relaxed. Another termination of this face needn't have one. Such a field tilts a slab's levels, and makes its energy depend on its thickness. So its figures are unreliable, and none is given as a value.", "The cut breaks 7.8 Ca–O (2.25 to 2.83 Å), 3.9 Ge–O (1.74 to 1.77 Å) and 3.9 V–O (1.96 to 2.04 Å) bonds per nm², for the two new faces together."], "on_the_method": {"known_error": "None applies, since it gives no value."}}, "run_times": {"this_property": ["The learned potential PET-OMat, first guess at the structure, which DFT may not use (11 atoms): 10 s on 4 vCPUs (AMD EPYC).", "The learned potential PET-OMat, screening and relaxations of candidate slabs, 5 runs (at most 96 atoms): from 1.8 min (1 face) to 12 min (13 faces) on 16 vCPUs, summing to 21 min.", "r²SCAN+U single point, 29 runs (spin-polarised): from 16 s (22 atoms, 45 k-points) to 35 min (110 atoms, 50 k-points, cell with vacuum) on 16 vCPUs, summing to 2.5 h.", "r²SCAN+U single point, 4 runs (11 atoms, spin-polarised): from 21 s (90 k-points) to 41 s (96 k-points) on 4 vCPUs, summing to 1.9 min.", "r²SCAN+U single point (55 atoms, 80 k-points, spin-polarised, cell with vacuum): 25 min on 32 vCPUs (Intel Xeon).", "r²SCAN+U relaxation in a fixed cell, 7 runs (spin-polarised): from 21 s (22 atoms, 45 k-points, 6 steps) to 6.0 min (44 atoms, 30 k-points, cell with vacuum, 6 steps) on 16 vCPUs, summing to 14 min.", "r²SCAN+U single point with band energies (55 atoms, 16 k-points, bands at 38 k-points, spin-polarised, cell with vacuum): 2.3 min on 16 vCPUs (AMD EPYC).", "r²SCAN+U single point with band energies (11 atoms, 54 k-points, bands at 1 k-point, spin-polarised): 15 s on 4 vCPUs (AMD EPYC).", "HSE06 single point with band energies (11 atoms, 54 k-points, bands at 6 k-points, spin-polarised): 32 s on 16 vCPUs (AMD EPYC).", "HSE06 single point (33 atoms, 9 k-points, spin-polarised, cell with vacuum): 9.7 min on 16 vCPUs (AMD EPYC).", "Together these used 67 vCPU-hours.", "These runs were for 8 cuts of its faces together."]}}